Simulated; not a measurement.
{"material": "amorphous Fe₇₃Cr₁₆B₁₁", "nominal_atomic_percent": {"B": 11.0, "Cr": 16.0, "Fe": 73.0}, "how_its_cells_were_made": "The learned potential PET-OMat-S 1.0 cooled 4 melts of about 100 atoms (starting temperature 2400 to 2700 K) at 65 to 75 K/ps, with its pressure corrected to DFT's, to 45% of their starting temperature, and then to 300 K in a few ps. VASP, in r²SCAN at one k-point, with collinear spin from a ferromagnetic start, then relaxed each glass's atoms and volume at 0 K. So fast a quench leaves more disorder than a real glass has, and the composition may really crystallise or unmix.", "cell": "Number 4 of 4. One cell's values scatter about the glass's.", "atoms_in_the_cell": {"B": 12, "Cr": 16, "Fe": 74}, "structure": {"method": "A learned potential's quench, relaxed in r²SCAN by VASP.", "cubic_cell_side_angstrom": 10.522, "positions_angstrom": {"B": [[6.65, 1.57, 4.24], [9.07, 10.32, 4.17], [3.18, 4.58, 5.29], [2.17, 1.71, 5.55], [1.23, 5.47, 2.2], [3.89, 2.8, 2.1], [10.17, 3.58, 7.96], [2.7, 2.49, 8.62], [7.96, 9.09, 4.6], [2.89, 7.71, 6.83], [2.26, 7.61, 10.26], [8.55, 4.9, 5.48]], "Cr": [[3.43, 3.23, 6.73], [0.46, 7.74, 6.24], [9.34, 8.43, 2.55], [1.3, 0.87, 0.86], [6.94, 8.43, 6.43], [9.51, 1.04, 7.85], [7.26, 10.3, 2.97], [4.58, 7.2, 5.1], [5.43, 9.4, 9.57], [5.29, 2.5, 0.53], [1.43, 0.5, 8.84], [7.75, 0.57, 5.78], [2.02, 5.26, 10.44], [9.91, 2.48, 1.53], [5.97, 3.48, 2.91], [9.3, 9.42, 6.25]], "Fe": [[7.27, 2.11, 7.52], [8.19, 4.49, 7.64], [10.31, 5.3, 6.5], [4.17, 4.33, 9.22], [1.46, 6.98, 8.43], [7.65, 9.56, 0.67], [1.3, 3.67, 5.18], [5.73, 10.52, 7.51], [6.66, 3.6, 9.52], [10.41, 1.03, 5.23], [7.22, 3.31, 5.27], [7.89, 4.11, 1.48], [6.97, 0.98, 9.62], [2.47, 8.22, 4.63], [2.79, 5.54, 3.63], [5.46, 0.04, 1.13], [1.45, 10.09, 6.44], [0.92, 9.17, 0.07], [4.91, 2.12, 8.49], [8.92, 6.97, 4.94], [3.04, 0.2, 4.47], [2.88, 7.14, 1.81], [4.05, 5.72, 7.15], [0.54, 7.04, 0.94], [1.06, 2.25, 7.17], [4.32, 9.13, 3.04], [10.28, 5.35, 9.05], [3.27, 0.85, 7.29], [2.9, 2.76, 0.16], [6.19, 5.79, 8.46], [2.01, 6.01, 6.0], [5.08, 1.69, 5.71], [4.18, 6.87, 9.83], [0.71, 2.82, 9.67], [5.72, 3.87, 7.11], [1.72, 3.48, 2.25], [8.88, 3.02, 9.71], [9.46, 5.95, 2.41], [5.21, 6.22, 2.84], [3.33, 2.81, 4.07], [5.87, 5.47, 0.49], [7.54, 6.96, 1.56], [5.08, 1.23, 3.14], [3.22, 0.86, 1.98], [5.02, 7.81, 7.7], [8.61, 1.96, 3.64], [1.18, 1.44, 3.34], [8.03, 9.53, 8.55], [3.8, 4.76, 1.57], [0.36, 9.35, 4.33], [8.79, 7.09, 7.81], [9.38, 2.94, 6.1], [6.87, 7.61, 9.69], [9.81, 4.12, 3.9], [10.35, 4.57, 0.81], [5.11, 4.61, 4.83], [3.68, 0.66, 9.85], [9.53, 0.43, 10.25], [7.61, 1.62, 1.29], [2.91, 8.97, 8.61], [8.2, 5.58, 10.05], [0.72, 6.92, 3.69], [6.71, 7.77, 3.73], [9.81, 0.23, 2.27], [7.47, 5.35, 3.72], [3.36, 9.19, 0.58], [1.75, 4.46, 8.0], [1.72, 9.3, 2.46], [9.28, 7.96, 10.21], [4.03, 9.39, 6.21], [6.73, 5.95, 6.06], [5.78, 9.98, 4.79], [5.45, 8.01, 1.23], [0.01, 9.08, 8.41]]}}, "density": {"method": "The volume that VASP's r²SCAN gave after the learned potential's quench.", "known_error": "Against 31 measured amorphous metals it was 3% high on average, and its root-mean-square error in a change was 9%.", "g_per_cm3": 7.26}}